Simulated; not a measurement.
{"formula": "CaHPO3·H2O", "space_group": "P2_1/c", "property": "effective masses", "method": {"name": "r²SCAN+rVV10 without spin–orbit coupling or phonons, as the bare bands' conductivity masses, averaged over each edge's carriers at 300 K", "program": "The DFT code and BoltzTraP2 26.3.1", "known_error": "We have no test on bands as narrow as its holes', whose masses depend strongly on the functional, and whose real carriers often hop as small polarons, while in our tests the electrons' masses of 12 semiconductors were 8% off HSE06's."}, "notes": ["The layers lie in the bc plane.", "A carrier's mass is the harmonic mean over directions.", "The distance to the next band is the least at one k-point, among the states within 0.1 eV of the edge.", "Coordinates of k are in the reciprocal axes of the conventional cell.", "The remaining notes are on the crystal's structure and ground state.", "The gap in r²SCAN+rVV10 is typically 20 to 30% too narrow, by our tests."], "values": {"electron_mass_mₑ": 1.9, "electron_masses_by_direction_mₑ": {"at 9° from c": 1.1, "along b": 2.4, "at 9° from the normal to the bc plane": 3.3}, "electron_mass_within_layers_mₑ": 1.5, "electron_density_of_states_mass_mₑ": 2.3, "effective_density_of_conduction_states_at_300_K_per_cm3": 8.7e+19, "conduction_bottom_at": "Γ", "distance_to_the_next_conduction_band_eV": 0.18, "hole_mass_mₑ": 9.8, "hole_masses_by_direction_mₑ": {"at 9° from c": 5.1, "along b": 13, "at 9° from the normal to the bc plane": 29}, "hole_mass_within_layers_mₑ": 7.5, "hole_density_of_states_mass_mₑ": 11, "effective_density_of_valence_states_at_300_K_per_cm3": 9.2e+20, "valence_top_at": "zone-boundary point k = (0.5, 0, 0)", "distance_to_the_next_valence_band_eV": 0.0}, "structure": {"cell": {"a": 7.52, "b": 6.67, "c": 7.904, "beta": 109.88}, "sites": [["Ca", "4e", 0.1075, 0.1333, 0.3486], ["H", "4e", 0.3132, 0.0549, 0.7182], ["H", "4e", 0.3955, 0.7311, 0.5146], ["H", "4e", 0.4984, 0.0888, 0.6749], ["P", "4e", 0.2272, 0.6391, 0.5119], ["O", "4e", 0.067, 0.704, 0.9556], ["O", "4e", 0.1803, 0.0211, 0.8635], ["O", "4e", 0.2616, 0.559, 0.7], ["O", "4e", 0.3604, 0.1032, 0.6244]], "relaxed_in": "r²SCAN+rVV10", "starting_structure": "a measured one from the Crystallography Open Database"}, "ground_state": {"method": "r²SCAN+rVV10", "program": "dft", "energy_above_hull_meV_per_atom": 18, "magnetic_order": "none"}, "run_times": {"this_property": ["r²SCAN+rVV10 single point with band energies, 5 runs (36 atoms, 24 k-points): from 13 s (bands at 48 k-points) to 27 s (bands at 320 k-points) on 16 vCPUs (AMD EPYC), summing to 1.9 min.", "BoltzTraP2, band interpolation and Boltzmann transport (36 atoms, 8 bands, 562 irreducible k-points): 9 s on 4 vCPUs (AMD EPYC).", "Together these used 30 vCPU-minutes."]}}